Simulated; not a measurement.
{"formula": "Y3MgPt12", "space_group": "P4/mmm", "property": "relaxed structure and formation energy", "method": {"name": "r²SCAN", "program": "our DFT code", "known_error": "On alloys and other crystals with few anions or none in our tests, it missed measured formation enthalpies by 0.05 eV per atom and volumes by 1.5% on average. Its competing phases and elements may have used any of our builds. Put on one zero, their energies agreed within 0.13 meV per atom in nine of ten, but about one magnetic run in fifty ended in another state."}, "notes": ["A learned potential took the relaxation's first steps, and DFT finished it. No distortion of lower symmetry was looked for, except any that an order of spins or orbitals brings, so the crystal may be unstable against one.", "The values with spin–orbit coupling rest on a further run, with no atom moved. All the others leave it out. In our tests on six compounds, our DFT code and VASP differed by 0.01 eV per atom on average in the coupling's effect on the formation energy.", "The hull is built from a list of measured and predicted phases of these elements, in the same method. Most of those were relaxed by a learned potential and then loosely by DFT, which in a few left the potential's cell as it was.", "In our tests the cohesive energies of 22 transition metals missed by 0.4 eV per atom on average, and a compound carries its elements' errors in proportion.", "The states at the Fermi level are averaged over about 0.1 eV.", "A label such as Y1 counts that element's sites, in the structure's order.", "The formation energy is relative to hcp Y (ferromagnetic in r²SCAN, unlike the real metal; the moments lower that metal by about 40 meV per Y atom), hcp Mg and fcc Pt.", "Our list of phases has no other structure of this formula, so none was compared."], "structure": {"cell": {"a": 4.061, "c": 16.19}, "sites": [["Y", "1a", 0, 0, 0], ["Y", "2g", 0, 0, 0.2559], ["Mg", "1b", 0, 0, 0.5], ["Pt", "1c", 0.5, 0.5, 0], ["Pt", "1d", 0.5, 0.5, 0.5], ["Pt", "2h", 0.5, 0.5, 0.2557], ["Pt", "4i", 0, 0.5, 0.1279], ["Pt", "4i", 0, 0.5, 0.3841]], "relaxed_in": "r²SCAN", "before_relaxation": {"source": "a calculated one from the Alexandria database", "space_group": "P4/mmm", "cell": {"a": 4.1, "c": 16.249}, "sites": [["Y", "1a", 0, 0, 0], ["Y", "2g", 0, 0, 0.2556], ["Mg", "1b", 0, 0, 0.5], ["Pt", "1c", 0.5, 0.5, 0], ["Pt", "1d", 0.5, 0.5, 0.5], ["Pt", "2h", 0.5, 0.5, 0.2557], ["Pt", "4i", 0, 0.5, 0.1278], ["Pt", "4i", 0, 0.5, 0.384]]}}, "values": {"formation_energy_eV_per_atom": -0.942, "energy_above_hull_meV_per_atom": 7, "cohesive_energy_eV_per_atom": 6.08, "band_gap_eV": 0.0, "states_at_fermi_level_per_eV_per_atom": 0.77, "unenhanced_sommerfeld_coefficient_mJ_per_K2_per_mol_of_atoms": 1.82, "density_g_per_cm3": 16.37, "volume_Å3_per_atom": 16.69, "magnetic_order": "none", "formation_energy_with_spin_orbit_eV_per_atom": -0.901, "band_gap_with_spin_orbit_eV": 0.0, "states_at_fermi_level_with_spin_orbit_per_eV_per_atom": 0.76, "dimensions_of_bonding": 3, "is_polar": false, "nearest_neighbours_Å": {"Mg–Pt": 2.77, "Pt–Pt": 2.77, "Y–Pt": 2.87}, "neighbours": {"Y1 and Y2": "12 Pt at 2.87 to 2.90 Å [cuboctahedron]", "Mg": "12 Pt (8 at 2.77 and 4 at 2.87 Å) [cuboctahedron]", "Pt1 and Pt3": "4 Y at 2.87 Å and 8 Pt at 2.90 to 2.91 Å [cuboctahedron]", "Pt2": "8 Pt at 2.77 Å and 4 Mg at 2.87 Å [cuboctahedron]", "Pt4": "8 Pt (4 at 2.87 and 4 at 2.90 Å) and 4 Y at 2.90 Å [cuboctahedron]", "Pt5": "2 Mg at 2.77 Å, 8 Pt (2 at 2.77, 4 at 2.87 and 2 at 2.91 Å) and 2 Y at 2.90 Å [cuboctahedron]"}, "shortest_distances_of_other_pairs_Å": {"Y–Mg": 3.95}, "lowest_mixture_of_other_formulas": [{"formula": "YPt3", "space_group": "Pm-3m", "share_of_atoms": 0.75, "formation_energy_eV_per_atom": -1.057, "structure_is_from": "the Materials Project"}, {"formula": "MgPt3", "space_group": "Pm-3m", "share_of_atoms": 0.25, "formation_energy_eV_per_atom": -0.625, "structure_is_from": "the Materials Project"}], "energy_above_that_mixture_meV_per_atom": 7}, "notes_on_the_results": {"notes": ["The relaxed crystal is itself among the listed phases, one from Alexandria.", "No lower state came from starting with parallel or opposed spins."]}, "run_times": {"relaxation_and_ground_state": ["The learned potential PET-MAD, first guess at the structure, which DFT may not use (16 atoms): 13 s on 4 vCPUs (AMD EPYC).", "Our DFT code, r²SCAN single point, 8 runs (16 atoms): from 11 s (144 k-points, light settings) to 66 s (144 k-points, spin-polarised, light settings) on 4 vCPUs, summing to 5.1 min.", "Our DFT code, r²SCAN single point, 3 runs: from 11 s (16 atoms, 144 k-points, spin-polarised, light settings) to 15 s (32 atoms, 72 k-points, spin-polarised, light settings) on 16 vCPUs (AMD EPYC), summing to 40 s.", "Our DFT code, r²SCAN relaxation (16 atoms, 243 k-points, 5 steps): 12 s on 16 vCPUs (AMD EPYC).", "Our DFT code, r²SCAN single point with band energies (16 atoms, 196 k-points, bands at 103 k-points): 25 s on 16 vCPUs (Intel Xeon).", "Our DFT code, r²SCAN single point with density of states (16 atoms, 98 k-points, 784-point k-mesh for the density of states): 11 s on 16 vCPUs (AMD EPYC).", "Our DFT code, r²SCAN+SOC single point with density of states (16 atoms, 98 k-points, 784-point k-mesh for the density of states): 44 s on 16 vCPUs (Intel Xeon).", "Together these used 56 vCPU-minutes."]}}